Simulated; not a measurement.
{"formula": "Ba2NiIr", "space_group": "R3m", "property": "optical response and colour of a metal", "method": {"name": "r²SCAN+rVV10", "program": "dft", "known_error": "In our tests on 21 metals, its reflectance near 633 nm missed the measured one by 4 percentage points in the median, but by 19 to 28 in copper, TiN and AuAl₂, and in an earlier test by 38 in VN."}, "notes": ["The spectrum is that of independent particles, without local fields or spin–orbit coupling. The free electrons' damping isn't calculated, but taken as 0.1 eV. The transitions between bands are smeared by 0.1 eV, and their lifetimes, which would smooth peaks and dips, are left out.", "A reflectance is a flat surface's at normal incidence, and the colour is that of its mirror reflection in daylight. They and ε are means over polarisations. The film is free-standing and has that mean ε, and the sunlight is AM1.5G. The sphere is far smaller than the wavelength, and a value for a range is a mean over photon energy. The dip is the lowest clear local minimum from 390 to 750 nm, and its place is only rough.", "These are the figures of the magnetic order that is given, and can change much with that order. The plasma energy and colour can be far off if the moments are false. Local fields would change ε most for light polarised perpendicular to its layers.", "The lowest plasmon is taken as the first energy at which ε₁ rises through zero with an ε₂ under 2, or under 5 if that zero is sharp. The strongest peak of energy loss can lie far higher.", "The remaining notes are on the crystal's structure and ground state.", "r²SCAN+rVV10 can give a metal moments that are too large, or that the real one lacks, and can choose the wrong order."], "caution": "The crystal's structure or ground state is in some doubt; see the notes after the results.", "values": {"unscreened_plasma_energy_of_free_electrons_eV": 2.2, "least_unscreened_plasma_energy_over_polarisations_eV": 1.5, "polarisation_of_plasmon_and_onset": "across c", "lowest_plasmon_eV": 7.47, "interband_onset_eV": null, "reflectance_percent": {"450 nm": 44, "550 nm": 41, "633 nm": 45, "650 nm": 45}, "permittivity_at_633_nm": {"ε1": 1.5, "ε2": 14}, "dip_in_reflectance": {"wavelength_nm": 530, "reflectance_percent": 41}, "interband_ε2": {"0.5 eV": 18, "0.75 eV": 18, "1 eV": 18, "1.25 eV": 23, "1.5 eV": 19, "2 eV": 13, "3 eV": 11, "5 eV": 4.4}, "colour_CIELAB": {"L*": 71, "a*": 3, "b*": -3, "C*": 4}, "sunlight_absorbed_by_an_opaque_piece_percent": 54, "daylight_through_a_10_nm_film_percent": 36, "width_of_hyperbolic_range_eV": 0.0, "absorption_of_a_small_sphere_in_water_um2_per_um3": {"400 to 700 nm": 17, "700 to 1350 nm": 6.1}, "mean_interband_ε2_from_800_to_2500_nm": 19}, "structure": {"cell": {"a": 4.25, "c": 25.338}, "sites": [["Ba", "3a", 0, 0, 0], ["Ba", "3a", 0, 0, 0.1617], ["Ni", "3a", 0, 0, 0.4141], ["Ir", "3a", 0, 0, 0.7476]], "relaxed_in": "r²SCAN+rVV10", "starting_structure": "a calculated one from the Open Quantum Materials Database"}, "ground_state": {"method": "r²SCAN+rVV10", "program": "dft", "energy_above_hull_meV_per_atom": 16, "magnetic_order": "ferromagnetic", "kind_of_order_is_decided_in_this_method": false}, "notes_on_the_results": {"notes": ["The free electrons' plasma energy is 2.20 eV (2.5 across c and 1.5 along c). The plasmon is given for light polarised across c, where the crystal conducts best. That polarisation's ε₁ first rises through zero at 0.42 eV, but with an ε₂ of 27 that is too damped to count as a plasmon. The lowest zero that is sharp, or has little loss, is the plasmon at 7.47 eV. By axis, the lowest plasmons are: 7.47 eV (a zero at 0.42 eV is too damped) across c and none under 8 eV (a zero at 0.26 eV is too damped) along c.", "Up to 8 eV, the mean ε₂ of the transitions between bands has a local peak of 24 at 1.2 eV. For light polarised across c, the ε₂ of the transitions between bands is already over 1 at 0.3 eV, the lowest energy that is looked at, so no onset is given. A clear window, in which it stays under 1 just above the plasmon, is looked for only where the plasmon lies under 5 eV.", "At 633 nm, by axis, ε is −0.13 + 16i across c and 4.6 + 8.3i along c. Depending on the polarisation, it reflects 51% across c and 33% along c, a contrast of 18 points.", "The absorption of a small sphere of it in water has no strong, clear peak between 0.5 and 5 eV, but rises to 112 μm² per μm³ by 5 eV. The sphere's plasmon needs ε₁ near −3.5 and a small ε₂.", "From 2.45 eV to 4.26 eV, ε₁ is negative for one polarisation and positive for another, and that is the widest of several such stretches. But to count as hyperbolic it has to be larger in size than ε₂ in both, and no such range is 0.05 eV wide. Within that stretch it comes nearest at 3.70 eV, where ε is −2.7 + 6.4i across c and 2.8 + 6.8i along c.", "The remaining notes are on the crystal's structure and ground state.", "The magnetic order is undecided, since a rougher run with opposed spins, which are slight within the atomic spheres, ended near or below parallel spins and wasn't followed up.", "Spin–orbit coupling takes the ground state's density of states at the Fermi level from 0.36 to 0.45 per eV per atom."]}, "run_times": {"this_property": ["r²SCAN+rVV10 single point with independent-particle optics (4 atoms, 2,048 k-points, 56 empty bands, spin-polarised): 13 min on 16 vCPUs (AMD EPYC)."]}}